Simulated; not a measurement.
{"formula": "KHgAs", "space_group": "P6_3/mmc", "property": "band gap", "method": {"name": "HSE06, without phonons or spin–orbit coupling, but for the values that name the coupling", "program": "dft", "known_error": "In our tests HSE06 closed several narrow gaps, of up to 0.3 eV, and an optical one of 0.75 eV. A zero can also be false where the real crystal has a lower symmetry."}, "notes": ["The change that spin–orbit coupling makes to the gap is from HSE06 made self-consistent with it.", "A gap that the coupling opens usually lies between inverted bands."], "caution": "The crystal's structure or ground state is in some doubt; see the notes after the results.", "values": {"band_gap_eV": 0.0, "band_gap_with_spin_orbit_eV": 0.13}, "measured": ["Measured: band gap 0.14 eV (single crystal, thermal activation fit of resistivity)."], "structure": {"cell": {"a": 4.54, "c": 9.733}, "sites": [["K", "2a", 0, 0, 0], ["Hg", "2c", "1/3", "2/3", 0.25], ["As", "2d", "1/3", "2/3", 0.75]], "relaxed_in": "r²SCAN+rVV10", "starting_structure": "a measured one from the Crystallography Open Database"}, "ground_state": {"method": "r²SCAN+rVV10", "program": "dft", "energy_above_hull_meV_per_atom": 0, "band_gap_eV": 0.0, "band_gap_with_spin_orbit_eV": 0.0, "magnetic_order": "none"}, "notes_on_the_results": {"notes": ["The valence and conduction bands overlap, by at least 0.08 eV.", "The remaining notes are on the crystal's structure and ground state.", "Learned potentials relaxed some other structures of this formula and put them higher, and DFT didn't calculate them, so one may still be lower.", "The ground state's bands, in r²SCAN+rVV10, touch or overlap only slightly, and that functional can close a real gap.", "Spin–orbit coupling takes the ground state's density of states at the Fermi level from 0.03 to 0.01 per eV per atom."]}, "run_times": {"this_property": ["HSE06 single point with band energies (6 atoms, 108 k-points, bands at 3 k-points): 16 s on 16 vCPUs (AMD EPYC).", "HSE06+SOC single point with band energies, 2 runs (6 atoms, 108 k-points): 2.6 min (bands at 2 k-points) and 3.2 min (bands at 3 k-points) on 16 vCPUs (AMD EPYC).", "Together these used 98 vCPU-minutes."]}}